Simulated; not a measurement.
{"formula": "Ba5Ag2N", "space_group": "Fmmm", "property": "electric field gradients and quadrupole couplings", "method": {"name": "r²SCAN+rVV10", "program": "dft", "known_error": "In our tests on 74 crystals, none a known magnet or with a U, 83 quadrupole couplings lay typically 10% from the measured ones, but small ones can be far off, and in four salts with nearly degenerate d orbitals Fe's Mössbauer splittings were mostly 1.6 to 3 times too large."}, "notes": ["The gradients are for atoms at rest. Vzz is the tensor's principal value of largest size. A coupling is the size of eQVzz/h, for the isotope's tabulated quadrupole moment Q (Stone, IAEA, INDC(NDS)-0833, 2021). A site's number counts its element's sites in the structure's order.", "The gradients are those of the magnetic state, whose order, uneven filling of the orbitals or slight distortion can give a site a gradient or an asymmetry that the structure's symmetry forbids. Where it makes a site's atoms differ, the largest is given. An NQR line leaves out the hyperfine field of that order, which would split it."], "caution": "Some of these results are doubtful; see the notes after them.", "structure": {"cell": {"a": 5.611, "b": 14.177, "c": 15.772}, "sites": [["Ba", "4a", 0, 0, 0], ["Ba", "16m", 0, 0.1329, 0.3775], ["Ag", "8i", 0, 0, 0.2086], ["N", "4b", 0, 0, 0.5]], "relaxed_in": "r²SCAN+rVV10", "starting_structure": "a calculated one from the Alexandria database"}, "values": {"sites": {"Ba1": {"Vzz_1e21_V_per_m2": -27.7, "asymmetry": 0.24, "isotope": "137Ba", "quadrupole_coupling_size_MHz": 158, "highest_NQR_line_MHz": 79.8}, "Ba2": {"Vzz_1e21_V_per_m2": -6.87, "asymmetry": 0.01, "isotope": "137Ba", "quadrupole_coupling_size_MHz": 39.2, "highest_NQR_line_MHz": 19.6}, "Ag": {"Vzz_1e21_V_per_m2": 10.7, "asymmetry": 0.99}, "N": {"Vzz_1e21_V_per_m2": 0.3, "asymmetry": 0.86, "Vzz_axis": "along c", "isotope": "14N", "quadrupole_coupling_size_MHz": 0.147, "highest_NQR_line_MHz": 0.142}}}, "ground_state": {"method": "r²SCAN+rVV10", "program": "dft", "energy_above_hull_meV_per_atom": 54, "magnetic_order": "ferromagnetic", "kind_of_order_is_decided_in_this_method": false}, "notes_on_the_results": {"notes": ["At N, a coarser mesh of k-points changes the gradient by 7%.", "By Löwdin's projections, N's p orbital along the axis of Vzz holds 1.37 electrons, and the two across it 1.39 each on average. These counts move charge from anions to cations, so they compare only between sites with like neighbours, and to about 0.03 electron. In our tests an imbalance of under 0.2 electron followed the gradient poorly.", "At Ba1, Ba2 and Ag, a coarser mesh of k-points may change the gradient by up to a quarter, or by 0.04 × 10²¹ V/m² where it is small.", "Where the asymmetry is near 1, Vzz's sign and axis say little.", "The remaining notes are on the crystal's structure and ground state.", "The magnetic order is undecided, since no order with opposed spins was tried. DFT often gives a metal weak moments that the real one lacks, so this one's may not be real."]}, "run_times": {"this_property": ["r²SCAN+rVV10 single point with electric field gradients, 2 runs (8 atoms, spin-polarised): 78 s (648 k-points) and 2.0 min (1,296 k-points) on 16 vCPUs (AMD EPYC).", "r²SCAN+rVV10 single point (8 atoms, 320 k-points, spin-polarised): 50 s on 16 vCPUs (AMD EPYC).", "Together these used 66 vCPU-minutes."]}}